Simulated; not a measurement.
{"formula": "SrSc2Se4", "space_group": "Pnma", "property": "spin–orbit splittings at the band edges", "method": {"name": "r²SCAN with spin–orbit coupling", "program": "dft", "known_error": "In our tests on 11 semiconductors with no atom heavier than tellurium, r²SCAN's split-off energies were typically 5% under the measured ones (in Carrier and Wei, arXiv:cond-mat/0403409), while its gaps are usually too narrow, and its spin splittings have had only one test against measurement (Sakano et al., arXiv:1205.3005)."}, "notes": ["The bands, and so the gap, were made self-consistent with spin–orbit coupling, with no atom moved.", "The crystal has an inversion, which with time reversal keeps every level twofold, so no band's spins are split.", "The remaining notes are on the crystal's structure and ground state.", "The gap in r²SCAN+rVV10 is typically 20 to 30% too narrow, by our tests."], "caution": "Some of these results are doubtful; see the notes after them.", "structure": {"cell": {"a": 12.181, "b": 3.941, "c": 14.275}, "sites": [["Sr", "4c", 0.238, 0.25, 0.1691], ["Sc", "4c", 0.0574, 0.25, 0.3901], ["Sc", "4c", 0.0819, 0.25, 0.9031], ["Se", "4c", 0.0899, 0.25, 0.5747], ["Se", "4c", 0.2969, 0.25, 0.8406], ["Se", "4c", 0.3759, 0.25, 0.5287], ["Se", "4c", 0.4709, 0.25, 0.2846]], "relaxed_in": "r²SCAN+rVV10", "starting_structure": "a calculated one from the Alexandria database"}, "values": {"r²SCAN_gap_without_the_coupling_eV": 1.32, "r²SCAN_gap_with_the_coupling_eV": 1.24, "valence_top_at": "Γ", "conduction_bottom_at": "Γ", "valence_spin_splitting_meV": 0, "valence_spin_splitting_coefficient_α_eV_Å": 0, "conduction_spin_splitting_meV": 0, "conduction_spin_splitting_coefficient_α_eV_Å": 0}, "ground_state": {"method": "r²SCAN+rVV10", "program": "dft", "energy_above_hull_meV_per_atom": 0, "magnetic_order": "none"}, "notes_on_the_results": {"notes": ["Without the coupling, the valence edge at Γ has three levels within 211 meV. With it, the second pair of levels there lies 148 meV lower than the first, and the third 314 meV lower. The closest fit to one threefold level has a split-off energy of 193 meV. That doesn't count as a value, since without the coupling another level lies only 115 meV beyond them, and may be among those pairs.", "Without the coupling, the conduction edge isn't a threefold level that lies clear of the other bands, so it gets no split-off energy."]}, "run_times": {"this_property": ["r²SCAN single point (28 atoms, 12 k-points): 22 s on 4 vCPUs (AMD EPYC).", "r²SCAN single point (28 atoms, 56 k-points): 16 s on 16 vCPUs (AMD EPYC).", "r²SCAN single point with band energies (28 atoms, 12 k-points, bands at 64 k-points): 33 s on 16 vCPUs (AMD EPYC).", "r²SCAN single point with band energies (28 atoms, 12 k-points, bands at 5 k-points): 27 s on 4 vCPUs (AMD EPYC).", "r²SCAN+SOC single point with band energies (28 atoms, 12 k-points, with a search for the band edges over many further k-points): 66 s on 16 vCPUs (AMD EPYC).", "Together these used 34 vCPU-minutes."]}}